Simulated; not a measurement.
{"formula": "TbCo6Ge6", "space_group": "P6/mmm", "property": "electric field gradients and quadrupole couplings", "method": {"name": "r²SCAN", "program": "our DFT code", "known_error": "In our tests on 74 crystals, none a known magnet or with a U, 83 quadrupole couplings lay typically 10% from the measured ones, but small ones can be far off, and in four salts with nearly degenerate d orbitals Fe's Mössbauer splittings were mostly 1.6 to 3 times too large."}, "notes": ["The gradients are for atoms at rest. Vzz is the tensor's principal value of largest size. A coupling is the size of eQVzz/h, for the isotope's tabulated quadrupole moment Q (Stone, IAEA, INDC(NDS)-0833, 2021). A site's number counts its element's sites in the structure's order.", "In our tests on five metals of lanthanides with 4f in the core, each relaxed in both codes, our DFT code's and VASP's gradients at atoms other than the lanthanide and Pt differed by up to a quarter, and small ones and their asymmetries by more.", "Any hyperfine field from the 4f moments of Tb is left out.", "The remaining notes are on the crystal's structure and ground state.", "A real form can lie above another if it is made at high pressure or temperature. DFT can also misrank two forms, as r²SCAN puts rutile above anatase, and hcp Co above bcc.", "Tb is calculated as trivalent, with its 4f electrons held in the core, so their moment and levels are left out. Its PAW file is pslibrary's, regenerated with an added f projector that was set by agreement with VASP.", "r²SCAN puts the magnetic metals Cr, Fe and Co too low in energy beside many of their compounds, so one that has been made can seem unstable, most of all where that element is among its competing phases.", "A non-collinear magnetic order, of which none was calculated, may be lower.", "r²SCAN can give a metal moments that are too large, or that the real one lacks, and can choose the wrong order."], "caution": "Some of these results are doubtful; see the notes after them.", "structure": {"cell": {"a": 5.074, "c": 7.79}, "sites": [["Tb", "1a", 0, 0, 0], ["Co", "6i", 0.5, 0, 0.2513], ["Ge", "2c", "1/3", "2/3", 0], ["Ge", "2d", "1/3", "2/3", 0.5], ["Ge", "2e", 0, 0, 0.3458]], "relaxed_in": "r²SCAN", "starting_structure": "a calculated one from the Materials Project"}, "values": {"sites": {"Tb": {"Vzz_1e21_V_per_m2": null}, "Co": {"Vzz_1e21_V_per_m2": -1.94, "asymmetry": 0.27, "Vzz_axis": "at right angles to c", "isotope": "59Co", "quadrupole_coupling_size_MHz": 19.7, "highest_NQR_line_MHz": 4.19}, "Ge1": {"Vzz_1e21_V_per_m2": -9.67, "asymmetry": 0.16, "isotope": "73Ge", "quadrupole_coupling_size_MHz": 45.8, "highest_NQR_line_MHz": 7.62}, "Ge2": {"Vzz_1e21_V_per_m2": -14.9, "asymmetry": 0.09, "isotope": "73Ge", "quadrupole_coupling_size_MHz": 70.7, "highest_NQR_line_MHz": 11.8}, "Ge3": {"Vzz_1e21_V_per_m2": -10.9, "asymmetry": 0.03, "isotope": "73Ge", "quadrupole_coupling_size_MHz": 51.6, "highest_NQR_line_MHz": 8.6}}}, "ground_state": {"method": "r²SCAN", "program": "our DFT code", "energy_above_hull_meV_per_atom": 85, "magnetic_order_without_4f_moments": "antiferromagnetic"}, "notes_on_the_results": {"notes": ["In 10²¹ V/m², Vzz comes out as −6.45 (asymmetry 0.03) at Tb. That isn't given as a value, since the 4f electrons are frozen as a round shell, which leaves out their own gradient.", "By Löwdin's projections, Co's d orbitals hold 7.97 electrons, and dxy + dx²−y² − (dxz + dyz)/2 − dz² is +0.03, with z along the axis of Vzz. These counts move charge from anions to cations, so they compare only between sites with like neighbours, and to about 0.03 electron. A positive imbalance makes Vzz more positive, but uneven p orbitals, which aren't counted, often outweigh it.", "At Ge1, Ge2 and Ge3, a coarser mesh of k-points may change the gradient by up to a quarter, or by 0.04 × 10²¹ V/m² where it is small.", "The gradients are those of the magnetic state, whose order, uneven filling of the orbitals or slight distortion can give a site a gradient or an asymmetry that the structure's symmetry forbids. Where it makes a site's atoms differ, the largest is given. Vzz runs from −1.94 to −1.69 at Co. An NQR line leaves out the hyperfine field of that order, which would split it.", "The remaining notes are on the crystal's structure and ground state.", "Another structure of this formula, one built by analogy with a form of TbFe₆Ge₆, in space group Cmc2_1, lies 6 meV per atom below the crystal."]}, "run_times": {"this_property": ["Our DFT code, r²SCAN single point with electric field gradients, 2 runs (13 atoms, spin-polarised): 2.9 min (480 k-points) and 5.4 min (1,024 k-points) on 16 vCPUs (AMD EPYC).", "Our DFT code, r²SCAN single point, 2 runs (13 atoms, 800 k-points, spin-polarised): 3.0 to 4.9 min each on 16 vCPUs (AMD EPYC).", "Together these used 4.3 vCPU-hours."]}}